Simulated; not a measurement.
{"formula": "CsHgScSe3", "space_group": "Cmcm", "property": "electric field gradients and quadrupole couplings", "method": {"name": "r²SCAN+rVV10", "program": "dft", "known_error": "These runs use's own PAW data, which differ from the ground state's."}, "notes": ["The gradients are for atoms at rest. Vzz is the tensor's principal value of largest size. A coupling is the size of eQVzz/h, for the isotope's tabulated quadrupole moment Q (Stone, IAEA, INDC(NDS)-0833, 2021). A site's number counts its element's sites in the structure's order.", "Spin–orbit coupling is left out, which can move the gradients at and beside Hg. In our tests it moved some heavy elements' by next to nothing, and Bi's in Bi₂Se₃ by over half.", "We haven't compared a gradient at Hg with measurement, so the known error doesn't cover it.", "The remaining notes are on the crystal's structure and ground state.", "The gap in r²SCAN+rVV10 is typically 20 to 30% too narrow, by our tests."], "values": {"sites": {"Cs": {"Vzz_1e21_V_per_m2": 7.92, "asymmetry": 0.2, "isotope": "133Cs", "quadrupole_coupling_size_MHz": 0.657, "highest_NQR_line_MHz": 0.14}, "Hg": {"Vzz_1e21_V_per_m2": -17.8, "asymmetry": 0.42, "Vzz_axis": "along c", "isotope": "201Hg", "quadrupole_coupling_size_MHz": 166, "highest_NQR_line_MHz": 85.6}, "Sc": {"Vzz_1e21_V_per_m2": 2.53, "asymmetry": 0.04, "isotope": "45Sc", "quadrupole_coupling_size_MHz": 13.5, "highest_NQR_line_MHz": 2.89}, "Se1": {"Vzz_1e21_V_per_m2": -6.58, "asymmetry": 0.18}, "Se2": {"Vzz_1e21_V_per_m2": 22.4, "asymmetry": 0.18}}}, "structure": {"cell": {"a": 4.077, "b": 15.929, "c": 10.739}, "sites": [["Cs", "4c", 0, 0.2551, 0.25], ["Hg", "4c", 0, 0.5521, 0.25], ["Sc", "4a", 0, 0, 0], ["Se", "4c", 0, 0.9417, 0.25], ["Se", "8f", 0, 0.3838, 0.5308]], "relaxed_in": "r²SCAN+rVV10", "starting_structure": "a calculated one from the Alexandria database"}, "ground_state": {"method": "r²SCAN+rVV10", "program": "dft", "energy_above_hull_meV_per_atom": 40, "magnetic_order": "none"}, "run_times": {"this_property": ["r²SCAN+rVV10 single point with electric field gradients (12 atoms, 120 k-points): 20 s on 4 vCPUs (Intel Xeon)."]}}